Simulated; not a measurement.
{"formula": "W2O3(PO4)2", "space_group": "Pnma", "property": "point defect", "of": {"defect": "interstitial W"}, "method": {"name": "HSE06 supercell at one k-point, with the atoms held where r²SCAN left them after a search in PBEsol, and corrected for its size", "program": "VASP 6.6.1, with our DFT code for the band gap and the permittivities, and pydefect 0.10.1 for the correction", "known_error": "This sort of defect wasn't checked systematically, but donors' levels deeper than 0.1 eV were 0.3 eV from measured ones on average, and anion vacancies' 0.5 eV."}, "notes": ["Charges from +6 to 0 were calculated, in a supercell of 120 atoms whose images lie 10.2 Å apart. There, at one mean-value k-point, away from Γ, VASP relaxed 20 defect structures with PBEsol, and then, with r²SCAN, the best at each charge that the defect held. A relaxation stops, often at its first step in the second functional, once it is predicted to gain under 4 meV more in the first or 8 meV in the second, and that gain is counted. One that runs out of steps may have up to 50 meV left. The size correction (after Kumagai and Oba) uses a static permittivity of 11.0 to 12.2 by axis.", "VASP then ran HSE06 on seven of the defect's structures and on the perfect cell, with the atoms held. Those are the states that were stable in r²SCAN or might become so, with any other spin that lay lowest in PBEsol but that neither of the two could hold, and the hybrid hasn't tested any other charge. The valence-band top is the perfect cell's highest level, moved by r²SCAN's step from its k-point to the true top, and the gap of 4.0 eV is HSE06's by our DFT code. These values leave out spin–orbit coupling, which hardly changes the ground state's gap.", "Only its likeliest places were calculated, so a lower one may have been missed.", "The remaining notes are on the crystal's structure and ground state.", "The gap in r²SCAN is typically 20 to 30% too narrow, by our tests."], "caution": "Some of these results are doubtful; see the notes after them.", "structure": {"cell": {"a": 15.841, "b": 6.256, "c": 8.019}, "sites": [["W", "4c", 0.0606, 0.25, 0.2356], ["W", "4c", 0.1975, 0.25, 0.597], ["P", "4c", 0.2449, 0.25, 0.003], ["P", "4c", 0.4153, 0.25, 0.5915], ["O", "4c", 0.1043, 0.25, 0.6985], ["O", "4c", 0.1525, 0.25, 0.0399], ["O", "4c", 0.157, 0.25, 0.376], ["O", "4c", 0.2617, 0.25, 0.8148], ["O", "4c", 0.3278, 0.25, 0.5176], ["O", "4c", 0.4813, 0.25, 0.453], ["O", "4c", 0.4881, 0.25, 0.1097], ["O", "8d", 0.0683, 0.5556, 0.206], ["O", "8d", 0.2095, 0.556, 0.5818]], "relaxed_in": "r²SCAN", "starting_structure": "a calculated one from the Materials Project"}, "values": {"stable_charges": null, "transition_levels": null}, "ground_state": {"method": "r²SCAN", "program": "our DFT code", "energy_above_hull_meV_per_atom": 0, "magnetic_order": "none"}, "notes_on_the_results": {"notes": ["Its levels in HSE06 aren't settled, since not every run finished soundly.", "Counting from the valence-band top, the study from r²SCAN's energies, in the same gap, has (+6/+5) at 1.78 eV; (+5/+4) at 2.16 eV; (+4/+3) at 2.60 eV; (+3/+2) at 3.63 eV; (+2/+1) at 3.65 eV; (+1/0) not settled. Not all of that study's levels are settled.", "These further numbers aren't settled. By HSE06's own states, at +6, +5, +4, +3, +2 and +1, (+6/+5) lies 1.66 eV above the valence-band top, (+5/+4) lies 1.98 eV below the conduction-band bottom, (+4/+3) lies 1.38 eV below the conduction-band bottom and (+3/+1) lies 0.59 eV below the conduction-band bottom. The energy of so spread an electron depends on the cell. At its one k-point, the perfect crystal's lowest empty level lies 0.00 eV above the conduction-band bottom, and the electron gains up to 0.08 eV by exchange with itself."]}, "run_times": {"this_property": ["Our DFT code, r²SCAN single point (60 atoms, 12 k-points): 30 s on 4 vCPUs (AMD EPYC).", "Our DFT code, HSE06 single point with band energies (60 atoms, 8 k-points, bands at 2 k-points): 3.2 min on 32 vCPUs (AMD EPYC).", "Our DFT code, r²SCAN single point with band energies (60 atoms, 30 k-points, bands at 4 k-points): 20 s on 16 vCPUs (AMD EPYC).", "Our DFT code, r²SCAN DFPT Γ-point phonons, permittivity and Born charges with their ground state (60 atoms, 12 k-points, further k-points of its own for the field's response): 6.3 min on 16 vCPUs (AMD EPYC).", "pydefect, finite-size charge corrections, 32 runs: 2 to 4 s each on 4 vCPUs, summing to 89 s.", "Its runs, timed or not, include those on the perfect crystal, and the semilocal search for the defect's structures."]}}